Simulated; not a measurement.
{"formula": "BaIrAgGa2", "space_group": "P4/mmm", "property": "relaxed structure and formation energy", "method": {"name": "r²SCAN", "program": "dft", "known_error": "On alloys and other crystals with few anions or none in our tests, it missed measured formation enthalpies by 0.05 eV per atom and volumes by 1.5% on average. Its competing phases and elements may have used any of our builds. Put on one zero, their energies agreed within 0.13 meV per atom in nine of ten, but about one magnetic run in fifty ended in another state."}, "notes": ["A learned potential took the relaxation's first steps, and DFT finished it. No distortion of lower symmetry was looked for, except any that an order of spins or orbitals brings, so the crystal may be unstable against one.", "The values with spin–orbit coupling rest on a further run, with no atom moved. All the others leave it out.", "The hull is built from a list of measured and predicted phases of these elements, in the same method. Most of those were relaxed by a learned potential and then loosely by DFT, which in a few left the potential's cell as it was.", "In our tests the cohesive energies of 22 transition metals missed by 0.4 eV per atom on average, and a compound carries its elements' errors in proportion.", "The states at the Fermi level are averaged over about 0.1 eV.", "The formation energy is relative to bcc Ba, fcc Ir, fcc Ag and α-Ga.", "Our list of phases has no other structure of this formula, so none was compared."], "values": {"formation_energy_eV_per_atom": -0.462, "energy_above_hull_meV_per_atom": 50, "cohesive_energy_eV_per_atom": 4.0, "band_gap_eV": 0.0, "states_at_fermi_level_per_eV_per_atom": 0.28, "unenhanced_sommerfeld_coefficient_mJ_per_K2_per_mol_of_atoms": 0.67, "density_g_per_cm3": 7.88, "volume_Å3_per_atom": 24.31, "magnetic_order": "none", "formation_energy_with_spin_orbit_eV_per_atom": -0.46, "band_gap_with_spin_orbit_eV": 0.0, "states_at_fermi_level_with_spin_orbit_per_eV_per_atom": 0.26, "dimensions_of_bonding": 3, "is_polar": false, "nearest_neighbours_Å": {"Ir–Ga": 2.38, "Ir–Ag": 2.69, "Ba–Ag": 3.36}, "neighbours": {"Ba": "4 Ag at 3.36 Å and 8 Ga at 3.59 Å [cuboctahedron]", "Ir": "4 Ga at 2.38 Å and 2 Ag at 2.69 Å", "Ag": "2 Ir at 2.69 Å (180° apart) and 4 Ba at 3.36 Å", "Ga": "2 Ir at 2.38 Å (180° apart), 4 Ga at 3.36 Å, 4 Ba at 3.59 Å and 4 Ag at 3.59 Å"}, "lowest_mixture_of_other_formulas": [{"formula": "BaIr2Ga3", "space_group": "Cmcm", "share_of_atoms": 0.6, "formation_energy_eV_per_atom": -0.632, "structure_is_from": "OQMD"}, {"formula": "BaAg5", "space_group": "P6/mmm", "share_of_atoms": 0.2, "formation_energy_eV_per_atom": -0.164, "structure_is_from": "the Materials Project"}, {"formula": "BaGa2", "space_group": "P6/mmm", "share_of_atoms": 0.15, "formation_energy_eV_per_atom": -0.577, "structure_is_from": "the Materials Project"}, {"formula": "BaAg2", "space_group": "P6/mmm", "share_of_atoms": 0.05, "formation_energy_eV_per_atom": -0.291, "structure_is_from": "the Materials Project"}], "energy_above_that_mixture_meV_per_atom": 50}, "structure": {"cell": {"a": 4.754, "c": 5.378}, "sites": [["Ba", "1a", 0, 0, 0], ["Ir", "1d", 0.5, 0.5, 0.5], ["Ag", "1c", 0.5, 0.5, 0], ["Ga", "2e", 0, 0.5, 0.5]], "relaxed_in": "r²SCAN", "before_relaxation": {"source": "a calculated one from the Alexandria database", "space_group": "P4/mmm", "cell": {"a": 4.805, "c": 5.42}, "sites": [["Ba", "1a", 0, 0, 0], ["Ir", "1d", 0.5, 0.5, 0.5], ["Ag", "1c", 0.5, 0.5, 0], ["Ga", "2e", 0, 0.5, 0.5]]}}, "notes_on_the_results": {"notes": ["The BaAg₂ in the mixture lies 7 meV per atom below a measured form, which is in space group Imma (COD 2009180).", "No lower state came from starting with parallel spins.", "It has no gap, as the valence and conduction bands overlap, by at least 0.54 eV.", "With spin–orbit coupling it has no gap, as the valence and conduction bands overlap by at least 0.49 eV. Without it there is none, as they overlap by at least 0.54 eV. The two overlaps come from different k-points, so a change in them needn't all be the coupling's."]}, "run_times": {"relaxation_and_ground_state": ["The learned potential PET-MAD, first guess at the structure, which DFT may not use (5 atoms): 11 s on 4 vCPUs (Intel Xeon).", "r²SCAN single point, 5 runs (5 atoms): from 8 s (256 k-points, light settings) to 15 s (720 k-points) on 4 vCPUs (AMD EPYC), summing to 54 s.", "r²SCAN relaxation (5 atoms, 320 k-points, 4 steps): 14 s on 4 vCPUs (AMD EPYC).", "r²SCAN single point with band energies, 3 runs (5 atoms, 320 k-points): from 11 s (bands at 22 k-points) to 15 s (bands at 165 k-points) on 4 vCPUs (AMD EPYC), summing to 38 s.", "r²SCAN single point with band energies (5 atoms, 320 k-points, bands at 560 k-points): 6 s on 16 vCPUs (AMD EPYC).", "r²SCAN single point with density of states (5 atoms, 216 k-points, 1,728-point k-mesh for the density of states): 14 s on 4 vCPUs (AMD EPYC).", "r²SCAN+SOC single point with density of states (5 atoms, 216 k-points, 1,728-point k-mesh for the density of states): 16 s on 16 vCPUs (AMD EPYC).", "r²SCAN+SOC single point with band energies (5 atoms, 216 k-points, bands at 13 k-points): 22 s on 4 vCPUs (AMD EPYC).", "Together these used 16 vCPU-minutes."]}}